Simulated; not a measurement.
{"formula": "Cs3PuBr7", "space_group": "Cm", "property": "relaxed structure and formation energy", "method": {"name": "r²SCAN+rVV10", "program": "dft", "known_error": "On compounds of Pa to Cm in our tests, with or without rVV10, it missed over 50 measured formation enthalpies by 0.07 to 0.08 eV per atom and 147 volumes by 2.2% on average."}, "notes": ["A learned potential took the relaxation's first steps, and DFT finished it. No distortion of lower symmetry was looked for, except any that an order of spins or orbitals brings, so the crystal may be unstable against one.", "The values with spin–orbit coupling rest on a further run, with no atom moved and the spins started along c. All the others leave it out. With Pa to Cm we haven't tested the coupling's effect on the formation energy against measurement, and it can differ much between functionals and between programs.", "The hull is built from a list of measured and predicted phases of these elements, in the same method. Most of those were relaxed by a learned potential and then loosely by DFT, which in a few left the potential's cell as it was.", "In our tests the cohesive energies of Th to Cm missed by up to 1 eV per atom.", "The density takes Pu's mass number as 244.", "A label such as Cs1 counts that element's sites, in the structure's order.", "The formation energy is relative to bcc Cs, distorted δ-Pu (not its usual form, antiferromagnetic in r²SCAN+rVV10, unlike the real metal) and solid Br₂.", "Our list of phases has no other structure of this formula, so none was compared.", "A partly filled 5f shell has several states in r²SCAN, and a calculation can end in one that is up to 0.1 eV per atom above the lowest, with another gap and another ranking of the magnetic orders.", "The moments on plutonium are the spins alone, without the orbital moment, which opposes the spin and is usually as large or larger. The real moments on plutonium, and their order, may be quite different, or they may vanish.", "Plutonium has no stable isotope, so this crystal is radioactive.", "Its gap is called direct or indirect in the zone of the magnetic cell, which is twice as large as the crystal's primitive cell and folds its bands. r²SCAN puts the filled 5f levels of plutonium too high and the empty ones too low, so the real gap may be much wider than r²SCAN's, as it was by 1.5 to 2 eV in our tests of three dioxides.", "r²SCAN+rVV10 can choose the wrong magnetic order, or give one to a crystal that really has none."], "caution": "Some of these results are doubtful; see the notes after them.", "structure": {"cell": {"a": 9.527, "b": 10.556, "c": 9.561, "beta": 110.22}, "sites": [["Cs", "2a", 0, 0, 0], ["Cs", "4b", 0.0973, 0.2561, 0.5263], ["Pu", "2a", 0.5052, 0, 0.0517], ["Br", "2a", 0.3851, 0, 0.2824], ["Br", "2a", 0.5947, 0, 0.805], ["Br", "2a", 0.8923, 0, 0.6078], ["Br", "4b", 0.2091, 0.3212, 0.2077], ["Br", "4b", 0.3038, 0.1809, 0.9013]], "relaxed_in": "r²SCAN+rVV10", "before_relaxation": {"source": "a calculated one from the Alexandria database", "space_group": "Cm", "cell": {"a": 10.358, "b": 10.714, "c": 9.643, "beta": 108.1}, "sites": [["Cs", "2a", 0, 0, 0], ["Cs", "4b", 0.0816, 0.2685, 0.5538], ["Pu", "2a", 0.4868, 0, 0.0675], ["Br", "2a", 0.3651, 0, 0.2919], ["Br", "2a", 0.6076, 0, 0.8463], ["Br", "2a", 0.888, 0, 0.6118], ["Br", "4b", 0.1605, 0.3148, 0.2135], ["Br", "4b", 0.3078, 0.1795, 0.9146]]}}, "values": {"formation_energy_eV_per_atom": -1.86, "energy_above_hull_meV_per_atom": 73, "cohesive_energy_eV_per_atom": 3.35, "band_gap_eV": 0.82, "gap_is_direct": false, "least_direct_gap_eV": 0.83, "density_g_per_cm3": 4.42, "volume_Å3_per_atom": 41.02, "magnetic_order": "antiferromagnetic", "kind_of_order_is_decided_in_this_method": true, "net_moment_μB_per_formula_unit": 0.0, "formation_energy_with_spin_orbit_eV_per_atom": -1.869, "band_gap_with_spin_orbit_eV": 0.86, "dimensions_of_bonding": 3, "is_polar": true, "nearest_neighbours_Å": {"Pu–Br": 2.74, "Cs–Br": 3.53}, "neighbours": {"Cs1": "11 Br at 3.53 to 4.36 Å", "Cs2": "7 Br at 3.53 to 3.98 Å", "Pu": "6 Br at 2.74 to 2.81 Å [PuBr₆ octahedron, angles 85 to 95°]", "Br1, Br2 and Br5": "1 Pu at 2.74 to 2.81 Å and 3 Cs at 3.53 to 3.85 Å", "Br3": "5 Cs (1 at 3.53, 2 at 3.58 and 2 at 3.69 Å)", "Br4": "1 Pu at 2.75 Å and 4 Cs at 3.62 to 4.36 Å"}, "lowest_mixture_of_other_formulas": [{"formula": "Cs2PuBr6", "space_group": "Fm-3m", "share_of_atoms": 0.818, "formation_energy_eV_per_atom": -1.905, "structure_is_by_analogy": true}, {"formula": "CsBr", "space_group": "Pm-3m", "share_of_atoms": 0.182, "formation_energy_eV_per_atom": -2.06, "structure_is_from": "the Materials Project"}], "energy_above_that_mixture_meV_per_atom": 73}, "notes_on_the_results": {"notes": ["The crystal's relaxation moved far from the starting structure."]}, "run_times": {"relaxation_and_ground_state": ["The learned potential PET-OMat, first guess at the structure, which DFT may not use (11 atoms): 9 s on 4 vCPUs (AMD EPYC).", "r²SCAN+rVV10 single point, 3 runs (11 atoms, spin-polarised): from 64 s (30 k-points, light settings) to 3.4 min (18 k-points) on 4 vCPUs (Intel Xeon), summing to 5.6 min.", "r²SCAN+rVV10 single point, 16 runs (spin-polarised): from 28 s (11 atoms, 48 k-points, light settings) to 1.9 min (22 atoms, 24 k-points, light settings) on 16 vCPUs (Intel Xeon), summing to 16 min.", "r²SCAN+rVV10 relaxation, 6 runs (spin-polarised): from 2.4 min (11 atoms, 100 k-points, 2 steps) to 20 min (22 atoms, 24 k-points, 9 steps) on 16 vCPUs (Intel Xeon), summing to 48 min.", "r²SCAN+rVV10 single point with band energies, 3 runs (22 atoms, spin-polarised): from 10 min (18 k-points, bands at 15 k-points) to 17 min (48 k-points, bands at 84 k-points) on 16 vCPUs (Intel Xeon), summing to 41 min.", "r²SCAN+rVV10+SOC single point with band energies (22 atoms, 18 k-points, bands at 15 k-points): 11 min on 16 vCPUs (Intel Xeon).", "Together these used 31 vCPU-hours."]}}